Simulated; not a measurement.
{"formula": "CaBiO(CO3)F", "space_group": "Pcca", "property": "point defect", "of": {"defect": "N on O's site", "site": ["O", "4d", 0.25, 0, 0.0027]}, "method": {"name": "r²SCAN supercell at one k-point, searched from several starting structures in PBEsol, corrected for its size, and set against HSE06's band edges", "program": "VASP 6.6.1, with our DFT code for the band edges and the permittivity, and pydefect 0.10.1 for the correction", "known_error": "Twenty-four acceptors' levels were 0.26 eV from measured ones on average, and mostly too deep; formation energies were 0.5 eV off for Schottky and Frenkel pairs, nearly all in halides, and a like calculation of neutral oxygen vacancies was 0.8 eV off."}, "notes": ["The band edges are HSE06's, by our DFT code, 4.0 eV apart. Aligned by the mean electrostatic potential, HSE06's valence-band top lies 0.87 eV below r²SCAN's, and its conduction-band bottom 0.23 eV above r²SCAN's, whose gap is 2.94 eV with the supercell's settings. These values leave out spin–orbit coupling, which narrows the ground state's gap by 0.42 eV. Unless it is said below, a deep level stays put while those edges move, so its depth changes by that edge's shift.", "Only the nearest neighbours are listed, so longer bonds may be left out.", "The remaining notes are on the crystal's structure and ground state.", "With spin–orbit coupling a gap in r²SCAN is usually too narrow, so it needn't be nearer the real one than the gap without."], "caution": "Some of these results are doubtful; see the notes after them.", "values": {"stable_charges": null, "transition_levels": null, "formation_energy_with_fermi_level_at_valence_band_top_eV": null, "formation_energy_with_fermi_level_in_mid_gap_eV": null}, "structure": {"cell": {"a": 5.354, "b": 13.591, "c": 5.359}, "sites": [["Ca", "4c", 0, 0.4006, 0.25], ["Bi", "4c", 0, 0.0945, 0.25], ["C", "4c", 0, 0.7439, 0.25], ["O", "4c", 0, 0.8406, 0.25], ["O", "4d", 0.25, 0, 0.0027], ["O", "8f", 0.1482, 0.3007, 0.8973], ["F", "4e", 0.25, 0.5, 0.0125]], "relaxed_in": "r²SCAN", "starting_structure": "a measured one from the Crystallography Open Database"}, "ground_state": {"method": "r²SCAN", "program": "our DFT code", "energy_above_hull_meV_per_atom": 0, "magnetic_order": "none"}, "notes_on_the_results": {"notes": ["The perfect crystal gains by a distortion that a defect or a carrier set off in another calculation, so it is probably unstable at 0 K, and these numbers are for the undistorted form.", "Charges from +1 to −1 were calculated, in a supercell of 128 atoms whose images lie 10.7 Å apart. There, at one mean-value k-point, away from Γ, VASP relaxed ten defect structures with PBEsol, and then, with r²SCAN, the best at each charge that the defect held. A relaxation stops, often at its first step in the second functional, once it is predicted to gain under 4 meV more in the first or 8 meV in the second, and that gain is counted. One that runs out of steps may have up to 50 meV left. The size correction (after Kumagai and Oba) uses a static permittivity taken as 11 to over 200 by axis. In our DFT code's perturbation theory with r²SCAN a polar vibration is imaginary, at 50i cm⁻¹, so the crystal has no static permittivity of its own, and that vibration is taken as real and very soft. Of three sites it is on the one that is lowest at a charge of −1, by 0.07 and 0.87 eV in PBEsol. Its other charges were started only there, and on another site its levels may differ.", "The defect's levels aren't settled, since at a charge of +1 a run didn't finish or didn't settle.", "The study goes on without counting those runs of the defect, so none of the numbers below is settled. That leaves no calculated state at a charge of +1, though one there may be stable. It may lie far lower, so any formation energy below may be far too high, and any charge beyond those that were calculated is a guess. As the Fermi level rises through the gap, the defect's charge goes from 0 to −1. (0/−1) lies 1.06 eV above the valence-band top and 2.98 eV below the conduction-band bottom: its hole traps itself on a pair of O that were 2.24 Å apart. That comes from the closed shell's own orbital, counted from the band edge, which avoids the self-interaction that spreads such a carrier. This level moves with that edge, so HSE06's shift is no part of its depth.", "At a charge of −1, it has 4 Bi at 2.21 Å and 4 O at 2.70 to 2.76 Å, where O had 4 Bi at 2.29 Å and 4 O at 2.68 Å. At a charge of 0 the defect has the trapped hole. It is shared by two O, which close from 2.24 to 2.11 Å and hold 45% and 42% of its orbital.", "Formation energy, not settled: 2.43 eV with the Fermi level in mid-gap (3.39 eV at the valence-band top and 0.41 eV at the conduction-band bottom), under the conditions of growth that favour the defect most, with chemical potentials, counted from the elements at 0 K, of −1.03 eV for N and −2.34 eV for O, in equilibrium with elemental Bi, elemental C, N₂ gas at 1000 K and 1 bar, solid CaF₂ from the Materials Project and solid CaCO₃ from the Materials Project.", "At a charge of 0 the defect can capture an electron from the conduction-band bottom, which frees 2.98 eV. Its luminescence isn't settled, since its levels aren't, so these numbers are only for information. The atoms then move, by 3.3 amu^½ Å in mass-weighted distance, and give 1.16 eV to phonons, so the emission peaks at 1.82 eV. Of that relaxation, 0.44 eV is the correction for the cell's size, mostly for the ions' polarisation beyond it. The motion and its forces are only those within the cell. By the forces that set off that motion, the phonons' mean energy is 99 meV, and so the Huang–Rhys factor is 12. That makes the band 0.80 eV wide at half its height in the cold, and 0.81 eV at 300 K. The two states' parabolas cross 0.71 eV up, which is the classical barrier to capture without light. Any error in HSE06's gap passes into these energies.", "At a charge of +1 at least one starting structure didn't settle, or rearranged the whole cell, and is left out.", "The remaining notes are on the crystal's structure and ground state.", "Without spin–orbit coupling, a wide gap in r²SCAN of an oxide of Bi is typically within about 10% of the measured edge of absorption."]}, "run_times": {"this_property": ["Our DFT code, r²SCAN single point (32 atoms, 36 k-points): 18 s on 4 vCPUs (AMD EPYC).", "Our DFT code, r²SCAN single point (32 atoms, 100 k-points): 11 s on 16 vCPUs (AMD EPYC).", "Our DFT code, HSE06 single point with band energies (32 atoms, 36 k-points, bands at 1 k-point): 4.5 min on 16 vCPUs (AMD EPYC).", "Our DFT code, r²SCAN single point with band energies (32 atoms, 64 k-points, bands at 4 k-points): 11 s on 16 vCPUs (AMD EPYC).", "Our DFT code, r²SCAN DFPT Γ-point phonons, permittivity and Born charges with their ground state (32 atoms, 36 k-points, further k-points of its own for the field's response): 2.8 min on 16 vCPUs (AMD EPYC).", "pydefect, finite-size charge corrections, 16 runs: 4 to 11 s each on 4 vCPUs, summing to 96 s.", "Its runs, timed or not, include those on the perfect crystal, and any on an element, but not those behind its hull of competing phases."]}}